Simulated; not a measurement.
{"formula": "C7H4FeN2O6", "space_group": "Pna2_1", "property": "orbital make-up of the electronic states", "method": {"name": "r²SCAN+rVV10, with Löwdin's projections of the states", "program": "our DFT code", "known_error": "In our tests on 61 crystals, our DFT code and VASP agreed within 0.05 eV on a centre and 1 point on a share nine times in ten, but another choice of orbitals often changes a share by 10 to 60% of itself, and typically moves a centre by 0.1 eV, or by 0.3 for an early metal's d and 0.7 for a metal's p."}, "notes": ["Our DFT code projects the states on free atoms' orbitals, made orthogonal by Löwdin's method, and our own script averages over energy, so counts and shares are approximate.", "A shell's centre is the mean energy of the middle 80% of its filled states, over all its element's atoms, and its marks are the means around their 10% and 90% points. Its count includes its share of the bonds, so a formally empty shell has one too.", "Energies are from the valence-band top, and states are counted down to −12 eV. A shell may have gaps between its marks, so its centre is a mean and needn't be a level. Weight in a distant band can pull a mark far out, and the centre too.", "The shares of the highest filled and the lowest empty state are means over any states that are degenerate with them. Those within 0.3 eV can differ, since a flatter band nearby can outweigh that state.", "The rest of the states lies in shells that aren't named, such as most elements' outer s, or in no orbital, as between the atoms. Most metals' empty p shells aren't projected on, so their neighbours' counts and shares take in part of that weight.", "The remaining notes are on the crystal's structure and ground state.", "Without a U, the gap in r²SCAN+rVV10 of a compound with moments on an open d shell can be several times too narrow.", "r²SCAN+rVV10 can choose the wrong magnetic order, or give one to a crystal that really has none."], "caution": "Some of these results are doubtful; see the notes after them.", "structure": {"cell": {"a": 8.958, "b": 8.493, "c": 11.486}, "sites": [["Fe", "4a", 0.109, 0.0718, 0.0016], ["C", "4a", 0.014, 0.6487, 0.2017], ["C", "4a", 0.0067, 0.8017, 0.1622], ["C", "4a", 0.106, 0.5435, 0.142], ["C", "4a", 0.1307, 0.7392, 0.5656], ["C", "4a", 0.1792, 0.8086, 0.4473], ["C", "4a", 0.1679, 0.7364, 0.015], ["C", "4a", 0.2514, 0.2945, 0.4119], ["O", "4a", -0.0199, 0.1963, 0.1136], ["O", "4a", 0.0923, 0.9092, 0.4029], ["O", "4a", 0.1638, 0.2032, 0.3519], ["O", "4a", 0.204, 0.6259, 0.6044], ["O", "4a", 0.2007, 0.2602, 0.9055], ["O", "4a", 0.267, 0.4347, 0.3839], ["N", "4a", 0.0845, 0.8485, 0.0678], ["N", "4a", 0.1822, 0.5875, 0.0479], ["H", "4a", 0.0605, 0.1095, 0.7051], ["H", "4a", 0.0501, 0.3871, 0.7769], ["H", "4a", 0.117, 0.4222, 0.1701], ["H", "4a", 0.1596, 0.0921, 0.3795]], "relaxed_in": "r²SCAN+rVV10", "starting_structure": "a measured one from the Crystallography Open Database"}, "values": {"filled_shells": {"Fe 3d": {"electrons_per_atom": 6.1, "centre_eV": -3.56, "lower_mark_eV": -6.4, "upper_mark_eV": -0.6}, "C 2p": {"electrons_per_atom": 2.0, "centre_eV": -7.05, "lower_mark_eV": -10.1, "upper_mark_eV": -3.4}, "O 2p": {"electrons_per_atom": 4.5, "centre_eV": -5.72, "lower_mark_eV": -9.2, "upper_mark_eV": -3.0}, "N 2p": {"electrons_per_atom": 3.3, "centre_eV": -5.77, "lower_mark_eV": -9.7, "upper_mark_eV": -2.9}, "H 1s": {"electrons_per_atom": 0.5, "centre_eV": -7.43, "lower_mark_eV": -10.3, "upper_mark_eV": -4.7}}, "shares_within_0.3_eV_of_the_valence_band_top_percent": {"Fe 3d": 67, "C 2p": 20, "O 2p": 7, "N 2p": 5, "the rest": 2}, "shares_within_0.3_eV_of_the_conduction_band_bottom_percent": {"C 2p": 39, "Fe 3d": 30, "O 2p": 16, "N 2p": 13, "the rest": 3}, "shares_of_the_highest_filled_state_percent": {"Fe 3d": 68, "C 2p": 19, "O 2p": 7, "N 2p": 4, "the rest": 2}, "shares_of_the_lowest_empty_state_percent": {"C 2p": 44, "Fe 3d": 20, "N 2p": 17, "O 2p": 16, "the rest": 3}}, "ground_state": {"method": "r²SCAN+rVV10", "program": "our DFT code", "energy_above_hull_meV_per_atom": 198, "magnetic_order": "antiferromagnetic"}, "notes_on_the_results": {"notes": ["What a shell has below the lowest energy that is counted, as in the 2s bands of N, O and F, is left out, so its count can be short. That limit may run through a band here, so the marks and centres of C 2p and H 1s may depend on it.", "The remaining notes are on the crystal's structure and ground state.", "Its volume ends 7% smaller and its cell's b ends 7% shorter than in the measured structure from which it began. The calculation leaves out thermal and zero-point expansion."]}, "run_times": {"this_property": ["Our DFT code, r²SCAN+rVV10 single point with density of states, with its SCF unconverged (80 atoms, 48 k-points, 245-point k-mesh for the density of states, spin-polarised): 21 min on 16 vCPUs (AMD EPYC).", "Our DFT code, r²SCAN+rVV10 single point with density of states (80 atoms, 48 k-points, 245-point k-mesh for the density of states, spin-polarised): 24 min on 32 vCPUs (AMD EPYC).", "Together these used 18 vCPU-hours."]}}